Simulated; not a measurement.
{"formula": "Cr2(PO4)I", "space_group": "P2_1/c", "property": "magnetic ground state among collinear orders", "method": {"name": "r²SCAN+U (U = 1 eV on Cr)", "program": "dft", "known_error": "On oxides and halides with a U in our tests, it told rightly whether a magnet has a net moment or is an antiferromagnet in 158 of 184, missed measured ordered moments by 0.3 μB on average, and gave an order to 10 of 11 that really have none. Its competing phases and elements may have used any of our builds. Put on one zero, their energies agreed within 0.13 meV per atom in nine of ten, but about one magnetic run in fifty ended in another state."}, "notes": ["The moments are spins alone, and a site's is that within a sphere whose radius is about 0.4 of its atom's shortest bond.", "A label such as Cr1 counts that element's sites, in the structure's order.", "The values with spin–orbit coupling rest on a further run, with no atom moved and the spins started along c. All the others leave it out.", "In our tests on oxides, the gap in r²SCAN with a U missed measured ones by 0.5 eV on average, and was about as often too wide as too narrow."], "caution": "Some of these results are doubtful; see the notes after them.", "structure": {"cell": {"a": 6.418, "b": 6.333, "c": 12.581, "beta": 104.83}, "sites": [["Cr", "4e", 0.0399, 0.1494, 0.1014], ["Cr", "4e", 0.4094, 0.5088, 0.1063], ["P", "4e", 0.0737, 0.1306, 0.3771], ["O", "4e", 0.0347, 0.1647, 0.9375], ["O", "4e", 0.055, 0.1713, 0.2587], ["O", "4e", 0.0977, 0.0332, 0.6077], ["O", "4e", 0.3001, 0.0376, 0.4362], ["I", "4e", 0.5026, 0.0289, 0.1599]], "relaxed_in": "r²SCAN+U (U = 1 eV on Cr)", "starting_structure": "a calculated one from the Materials Project"}, "values": {"magnetic_order": "antiferromagnetic", "kind_of_order_is_decided_in_this_method": true, "net_moment_μB_per_formula_unit": 0.0, "site_moments_μB": {"Cr1": [3.0, -3.0], "Cr2": [3.1, -3.1], "I": [0.04, -0.04, 0.02, -0.02]}, "with_spin_orbit": {"sizes_of_spin_moments_μB": {"Cr": {"from": 3.0, "to": 3.1}}}, "without_it_on_the_same_k_points": {"sizes_of_spin_moments_μB": {"Cr": {"from": 3.0, "to": 3.1}}}, "list_of_orders": [{"order": "the ground state's order (spins opposed in all of the Cr1–Cr1 pairs at 3.14 Å, all of the Cr2–Cr2 pairs at 3.20 Å, all of the Cr1–Cr2 pairs at 3.97 Å, half at 4.48 Å and all of the Cr2–Cr2 pairs at 6.33 Å)", "energy_meV_per_magnetic_atom": -24}, {"order": "spins opposed in all of the Cr1–Cr1 pairs at 3.14 Å, none of the Cr2–Cr2 pairs at 3.20 Å, all of the Cr1–Cr2 pairs at 3.97 Å, half at 4.48 Å and all of the Cr2–Cr2 pairs at 6.33 Å", "energy_meV_per_magnetic_atom": -20}, {"order": "spins opposed in all of the Cr1–Cr1 pairs at 3.14 Å, all of the Cr2–Cr2 pairs at 3.20 Å, none of the Cr1–Cr2 pairs at 3.97 Å, all at 4.48 Å and none of the Cr2–Cr2 pairs at 6.33 Å", "energy_meV_per_magnetic_atom": -17.8}, {"order": "parallel spins", "energy_meV_per_magnetic_atom": 0}]}, "ground_state": {"method": "r²SCAN+U", "program": "dft", "energy_above_hull_meV_per_atom": 24}, "notes_on_the_results": {"notes": ["By their coarse meshes of k-points, the list's energies can be several meV off.", "Spins are opposed in all of the Cr1–Cr1 pairs at 3.11 Å and in all of the Cr2–Cr2 pairs at 3.18 Å. The pairs that I bridges at over 140° are Cr–I–Cr at 6.33 Å (152°), all opposed.", "This is the lowest state found from 56 collinear starts. The list's distances and energies, per Cr, are from rougher runs with fewer k-points, on the structure relaxed from parallel spins. With the two compared states relaxed and with the full k-points, this state lies 26 meV per Cr below parallel spins. The list leaves out further states, from −17.3 up.", "The electrons with a U may settle in several states, and this is the lowest that a search found in this cell."]}}